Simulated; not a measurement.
{"formula": "CsPu2Cl7", "space_group": "Cmmm", "property": "refractive index and optical absorption", "method": {"name": "r²SCAN+rVV10 by independent particles, moved to HSE06's gap, without excitons, local fields, phonons or spin–orbit coupling", "program": "dft", "known_error": "We have no test on magnets, and in our tests on 54 other crystals with direct gaps over 1.2 eV, it missed the refractive index measured below the gap by 3% on average."}, "notes": ["Spin–orbit coupling, which is left out, splits a partly filled f shell, and may change the gap and this spectrum markedly.", "The onsets share the error of HSE06's gap. We have no test on such magnets, and in our tests on four magnetic dioxides of actinides HSE06 missed the measured gap by 0.3 eV on average.", "The remaining notes are on the crystal's structure and ground state.", "A partly filled 5f shell has several states in r²SCAN, and a calculation can end in one that is up to 0.1 eV per atom above the lowest, with another gap and another ranking of the magnetic orders.", "r²SCAN puts the filled 5f levels of plutonium too high and the empty ones too low, so the real gap may be much wider than r²SCAN's, as it was by 1.5 to 2 eV in our tests of three dioxides.", "With spin–orbit coupling a gap in r²SCAN+rVV10 is usually too narrow, so it needn't be nearer the real one than the gap without.", "r²SCAN+rVV10 can choose the wrong magnetic order, or give one to a crystal that really has none."], "caution": "Some of these results are doubtful; see the notes after them.", "values": {"refractive_index_at_long_wavelengths": 1.7, "electronic_permittivity": 2.89, "refractive_index_at_589_nm": 1.72, "refractive_index_at_589_nm_by_polarisation": {"along a": 1.73, "along b": 1.74, "along c": 1.71}, "birefringence_at_long_wavelengths": 0.025, "birefringence_at_589_nm": 0.03, "abbe_number": 40, "onset_of_direct_absorption_at_1_per_μm_eV": 3.61, "onset_above_band_gap_eV": 0.17, "onset_of_direct_absorption_at_10_per_μm_eV": 5.59, "direct_absorption_at_589_nm_per_μm": 0, "efficiency_of_an_ideal_solar_cell_0.5_μm_thick_by_direct_absorption_percent": 0.6}, "measured": ["Measured on CsPu2Cl7 (phase not stated): refractive index 1.85 (at 589 nm)."], "structure": {"cell": {"a": 8.64, "b": 13.964, "c": 5.41}, "sites": [["Cs", "2a", 0, 0, 0], ["Pu", "4j", 0, 0.3039, 0.5], ["Cl", "2c", 0.5, 0, 0.5], ["Cl", "4i", 0, 0.2907, 0], ["Cl", "8q", 0.1874, 0.1389, 0.5]], "relaxed_in": "r²SCAN+rVV10", "starting_structure": "a calculated one from the Open Quantum Materials Database"}, "ground_state": {"method": "r²SCAN+rVV10", "program": "dft", "energy_above_hull_meV_per_atom": 31, "magnetic_order": "antiferromagnetic"}, "notes_on_the_results": {"notes": ["Every transition is moved up by 2.51 eV, which makes the least direct gap 3.48 eV, as in HSE06. The band gap in HSE06 is 3.45 eV, and without phonons nothing is absorbed between the two.", "The transition across r²SCAN+rVV10's least direct gap is forbidden or nearly so: its Kane energy 2|p|²/m is under 0.01 eV. No transition at that point up to 3.0 eV higher has a mean Kane energy of 1 eV.", "Some polarisation reaches 1 per μm at 3.59 eV, but from 4.61 to 5.31 eV none does, and only at 5.68 eV do they all. By axis, it is first reached at 3.85 eV along a, 3.59 eV along b and 5.68 eV along c. In between, the strongest absorption falls back to 0.00 per μm, at 5.02 eV.", "Up to 10 eV, the mean ε₂, smoothed by 0.1 eV, has peaks of 0.31 at 4.0 eV, 0.88 at 5.7 eV, 1.4 at 6.5 eV and 2.7 at 8.8 eV.", "The shift exceeds the gap that it corrects, so the strength of the absorption near the edge is uncertain. Where that absorption is strong, the index is uncertain too, even at long wavelengths. In a magnet one shift for all transitions is crude, and those within an ion's own shell, which colour many such crystals, are missing. With Pu, spin–orbit coupling could lower the edge by anything from almost nothing to about 1.2 eV, and no value from this spectrum is corrected for that. If p, d or f levels of Pu form a band edge, spin–orbit coupling mixes them, which can brighten a weak or forbidden transition, though not one that parity forbids, and can shrink the spread between polarisations. r²SCAN+rVV10 misplaces the f levels of Pu, so the transitions from or to them are unreliable.", "A weaker band lies below the main absorption, and the onset at 1 per μm may be either's.", "The remaining notes are on the crystal's structure and ground state.", "The ground state's moments on plutonium are the spins alone, without the orbital moments that spin–orbit coupling brings. The real moments on plutonium, and their order, may be quite different, or they may vanish."]}, "run_times": {"this_property": ["HSE06 single point with band energies, 2 runs (20 atoms, 16 k-points, bands at 3 k-points, spin-polarised): 4.1 to 7.5 min each on 32 vCPUs (Intel Xeon).", "PBEsol+U single point, 2 runs (20 atoms, 8 k-points, spin-polarised): 33 to 47 s each on 4 vCPUs (Intel Xeon).", "PBEsol+U search for the lowest filling of the orbitals (20 atoms, 8 k-points, spin-polarised, light settings): 2.9 min on 4 vCPUs (Intel Xeon).", "r²SCAN+rVV10 single point with independent-particle optics, 2 runs (20 atoms, 60 k-points, spin-polarised): 33 s (1 k-point for the optics, 81 empty bands) and 18 min (161 empty bands, k·p interpolation between the k-points) on 16 vCPUs (AMD EPYC).", "Together these used 12 vCPU-hours."]}}